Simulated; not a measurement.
{"formula": "GeHF5", "space_group": "Cc", "property": "band gap", "method": {"name": "HSE06, without phonons or spin–orbit coupling, but for the values that name the coupling", "program": "dft", "known_error": "In our tests on crystals of molecules or rare-gas atoms, HSE06's gap was 2 to 4.6 eV narrower than our G₀W₀'s and 3.8 narrower than one measured band gap, though 0.3 above one edge of absorption."}, "notes": ["Coordinates of k are in the reciprocal axes of the conventional cell."], "values": {"band_gap_eV": 7.94, "gap_type": "direct", "valence_top_at": "Γ", "conduction_bottom_at": "Γ", "least_direct_gap_eV": 7.94, "band_gap_with_spin_orbit_eV": 7.94}, "structure": {"cell": {"a": 7.904, "b": 12.542, "c": 4.282, "beta": 118.68}, "sites": [["Ge", "4a", 0, 0.1501, 0], ["H", "4a", 0.0001, 0.4889, 0.3051], ["F", "4a", 0.0024, 0.4511, 0.5036], ["F", "4a", 0.1314, 0.2315, 0.8852], ["F", "4a", 0.152, 0.0754, 0.3527], ["F", "4a", 0.3583, 0.4279, 0.1483], ["F", "4a", 0.3591, 0.2761, 0.6133]], "relaxed_in": "r²SCAN+rVV10", "starting_structure": "a calculated one from the Alexandria database"}, "ground_state": {"method": "r²SCAN+rVV10", "program": "dft", "energy_above_hull_meV_per_atom": 41, "band_gap_eV": 6.25, "magnetic_order": "none"}, "notes_on_the_results": {"notes": ["The valence bands are as high at the zone-boundary point k = (0, 1, 0), to within 0.01 eV.", "Spin–orbit coupling doesn't change the gap in r²SCAN on this structure, and so is taken not to change HSE06's."]}, "run_times": {"this_property": ["HSE06 single point with band energies (14 atoms, 45 k-points, bands at 6 k-points): 24 s on 16 vCPUs (Intel Xeon).", "r²SCAN single point, 2 runs (14 atoms): 15 s (54 k-points) and 31 s (225 k-points) on 4 vCPUs (Intel Xeon).", "r²SCAN single point with band energies (14 atoms, 54 k-points, bands at 114 k-points): 13 s on 16 vCPUs (Intel Xeon).", "r²SCAN single point with band energies (14 atoms, 54 k-points, bands at 19 k-points): 18 s on 4 vCPUs (Intel Xeon).", "r²SCAN+SOC single point with band energies (14 atoms, 54 k-points, with a search for the band edges over many further k-points): 34 s on 16 vCPUs (Intel Xeon).", "Together these used 23 vCPU-minutes.", "Of these, the runs added for a study of the band edges with spin–orbit coupling (methods run: r²SCAN, r²SCAN+SOC) used 17 vCPU-minutes.", "A calculation may also rest on runs that weren't added for it."]}}